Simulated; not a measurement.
{"formula": "RbNpS2", "space_group": "P6_3/mmc", "property": "relaxed structure and formation energy", "method": {"name": "r²SCAN+rVV10", "program": "dft", "known_error": "On compounds of Pa to Cm in our tests, with or without rVV10, it missed over 50 measured formation enthalpies by 0.07 to 0.08 eV per atom and 147 volumes by 2.2% on average."}, "notes": ["A learned potential took the relaxation's first steps, and DFT finished it. No distortion of lower symmetry was looked for, except any that an order of spins or orbitals brings, so the crystal may be unstable against one.", "The values with spin–orbit coupling rest on a further run, with no atom moved and the spins started along c. All the others leave it out. With Pa to Cm we haven't tested the coupling's effect on the formation energy against measurement, and it can differ much between functionals and between programs.", "The hull is built from a list of measured and predicted phases of these elements, in the same method. Most of those were relaxed by a learned potential and then loosely by DFT, which in a few left the potential's cell as it was.", "In our tests the cohesive energies of Th to Cm missed by up to 1 eV per atom.", "The formation energy is relative to bcc Rb, α-Np and orthorhombic S₈.", "A partly filled 5f shell has several states in r²SCAN, and a calculation can end in one that is up to 0.1 eV per atom above the lowest, with another gap and another ranking of the magnetic orders.", "The moments on neptunium are the spins alone, without the orbital moment, which opposes the spin and is usually as large or larger. The real moments on neptunium, and their order, may be quite different, or they may vanish.", "Neptunium has no stable isotope, so this crystal is radioactive.", "Its two gaps alone don't show whether spin–orbit coupling has inverted the bands.", "With spin–orbit coupling a gap in r²SCAN+rVV10 is usually too narrow, unless the bands are inverted, so it needn't be nearer the real one than the gap without.", "r²SCAN+rVV10 can choose the wrong magnetic order, or give one to a crystal that really has none."], "caution": "Some of these results are doubtful; see the notes after them.", "values": {"formation_energy_eV_per_atom": -1.924, "energy_above_hull_meV_per_atom": 0, "cohesive_energy_eV_per_atom": 4.9, "band_gap_eV": 0.52, "gap_is_direct": false, "least_direct_gap_eV": 0.55, "density_g_per_cm3": 5.61, "volume_Å3_per_atom": 28.62, "magnetic_order": "ferromagnetic", "kind_of_order_is_decided_in_this_method": false, "net_moment_μB_per_formula_unit": 4.0, "formation_energy_with_spin_orbit_eV_per_atom": -1.874, "band_gap_with_spin_orbit_eV": 0.23, "dimensions_of_bonding": 3, "is_polar": false, "nearest_neighbours_Å": {"Np–S": 2.84, "Rb–S": 3.33}, "neighbours": {"Rb": "6 S at 3.33 Å [RbS₆ trigonal prism]", "Np": "6 S at 2.84 Å [NpS₆ octahedron, angles 86 to 94°]", "S": "3 Np at 2.84 Å and 3 Rb at 3.33 Å"}, "lowest_mixture_of_other_formulas": [{"formula": "Rb2Np3S6", "space_group": "C2/m", "share_of_atoms": 0.688, "formation_energy_eV_per_atom": -1.921, "structure_is_from": "Alexandria"}, {"formula": "Rb2S", "space_group": "Fm-3m", "share_of_atoms": 0.188, "formation_energy_eV_per_atom": -1.227, "structure_is_from": "the Materials Project"}, {"formula": "NpS", "space_group": "Fm-3m", "share_of_atoms": 0.125, "formation_energy_eV_per_atom": -2.008, "structure_is_from": "the Materials Project"}], "energy_above_that_mixture_meV_per_atom": -122}, "structure": {"cell": {"a": 4.159, "c": 15.287}, "sites": [["Rb", "2c", "1/3", "2/3", 0.25], ["Np", "2a", 0, 0, 0], ["S", "4f", "1/3", "2/3", 0.5991]], "relaxed_in": "r²SCAN+rVV10", "before_relaxation": {"source": "a calculated one from the Alexandria database", "space_group": "P6_3/mmc", "cell": {"a": 4.107, "c": 15.368}, "sites": [["Rb", "2c", "1/3", "2/3", 0.25], ["Np", "2a", 0, 0, 0], ["S", "4f", "1/3", "2/3", 0.5951]]}}, "notes_on_the_results": {"notes": ["Through its 6 S, Np shares edges with 6 Np. That count leaves out Rb.", "Another structure of this formula, one from Alexandria in space group R-3m, lies 1 meV per atom above the crystal, which counts as a tie, and has nearly the same volume.", "The magnetic order is undecided, since the lowest states are too close to rank with confidence.", "The band gap is indirect, from Γ to M. Both edges of the gap belong to the majority spin. The least direct gap within one spin lies at M. r²SCAN puts the filled 5f levels of neptunium too high and the empty ones too low, so the real gap may be much wider than r²SCAN's."]}, "run_times": {"relaxation_and_ground_state": ["The learned potential PET-OMat, first guess at the structure, which DFT may not use (8 atoms): 14 s on 4 vCPUs (AMD EPYC).", "r²SCAN+rVV10 single point, 9 runs (8 atoms, spin-polarised): from 44 s (98 k-points, light settings) to 7.0 min (168 k-points) on 4 vCPUs (Intel Xeon), summing to 26 min.", "r²SCAN+rVV10 single point, 18 runs (spin-polarised): from 18 s (8 atoms, 300 k-points, light settings) to 4.7 min (16 atoms, 162 k-points) on 16 vCPUs (Intel Xeon), summing to 29 min.", "r²SCAN+rVV10 relaxation, 3 runs (spin-polarised): from 92 s (8 atoms, 243 k-points, 6 steps) to 4.8 min (16 atoms, 40 k-points, 5 steps) on 16 vCPUs (Intel Xeon), summing to 9.4 min.", "r²SCAN+rVV10 single point with band energies, 3 runs (8 atoms, 168 k-points, spin-polarised): from 70 s (bands at 19 k-points) to 79 s (bands at 24 k-points) on 16 vCPUs (Intel Xeon), summing to 3.8 min.", "r²SCAN+rVV10 single point with band energies (8 atoms, 48 k-points, bands at 10 k-points, spin-polarised): 5.0 min on 4 vCPUs (Intel Xeon).", "r²SCAN+rVV10+SOC single point with band energies, 2 runs (8 atoms, 48 k-points): 3.7 min (bands at 10 k-points) and 6.7 min (with a search for the band edges over many further k-points) on 16 vCPUs (Intel Xeon).", "Together these used 16 vCPU-hours."]}}